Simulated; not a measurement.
{"formula": "MgNi2O3", "space_group": "Immm", "property": "electronic permittivity and Born charges", "method": {"name": "HSE06 perturbation theory, with the ions held, on the structure from r²SCAN+U (U = 2.4 eV on Ni), in its magnetic order and averaged over that order's domains", "program": "dft", "known_error": "In our tests of HSE06 on 15 magnetic insulators, beside four in which it gave no value or didn't finish, the electronic permittivity was typically 6% from the measured one, and no crystal's mean error was much over 10%, except in two compounds of Eu, whose values were 20 and 51% too high."}, "notes": ["The indices and the reflectance, at normal incidence, hold well below the gap and above the vibrations, and the polarisability is by Clausius and Mossotti's relation. A single permittivity is a mean over directions, and the single index and the reflectance follow from the mean electronic permittivity. The principal indices are listed lowest first, and the birefringence is their spread.", "Tensors have x along a and y in the plane of a and b, and a Born tensor is that of the atom at its site's listed position, with a row for each direction of the field. An element's sites are numbered in the structure's order.", "The structure's stability wasn't tested in HSE06.", "The remaining notes are on the crystal's structure and ground state.", "In our tests on oxides of divalent Mn or Ni, the gap in r²SCAN with a U was mostly too narrow, by up to 1.8 eV.", "r²SCAN+U can choose the wrong magnetic order, or give one to a crystal that really has none."], "caution": "Some of these results are doubtful; see the notes after them.", "values": {"electronic_permittivity": 4.29, "refractive_index": 2.07, "principal_refractive_indices": [2.048, 2.063, 2.105], "birefringence": 0.058, "reflectance_below_the_gap": 0.122, "electronic_polarisability_Å3_per_formula_unit": 6.88, "electronic_permittivity_tensor": [[4.25, 0, 0], [0, 4.43, 0], [0, 0, 4.19]], "born_charges_e": [{"site": "Mg", "mean": 2.16, "tensor": [[2.07, 0, 0], [0, 2.08, 0], [0, 0, 2.33]]}, {"site": "Ni", "mean": 2.07, "tensor": [[2.11, 0, 0], [0, 2.11, 0], [0, 0, 2.0]]}, {"site": "O1", "mean": -2.08, "tensor": [[-2.36, 0, 0], [0, -1.6, 0], [0, 0, -2.3]]}, {"site": "O2", "mean": -2.11, "tensor": [[-1.97, 0, 0], [0, -2.35, 0], [0, 0, -2.01]]}]}, "structure": {"cell": {"a": 2.97, "b": 4.188, "c": 8.854}, "sites": [["Mg", "2a", 0, 0, 0], ["Ni", "4i", 0, 0, 0.3326], ["O", "2d", 0.5, 0, 0.5], ["O", "4j", 0.5, 0, 0.166]], "relaxed_in": "r²SCAN+U (U = 2.4 eV on Ni)", "starting_structure": "a calculated one from the Open Quantum Materials Database"}, "ground_state": {"method": "r²SCAN+U", "program": "dft", "energy_above_hull_meV_per_atom": 3, "magnetic_order": "antiferromagnetic"}, "notes_on_the_results": {"notes": ["The field's k-mesh was a little too coarse. So HSE06's response is corrected by half of the change that PBEsol+U shows from that mesh to a converged one, since HSE06's electronic permittivity changed by about that share in our tests. Uncorrected, the mean electronic permittivity is 4.25."]}, "run_times": {"this_property": ["HSE06 single point (12 atoms, 25 k-points, spin-polarised): 14 s on 16 vCPUs (AMD EPYC).", "HSE06 DFPT permittivity and Born charges with their ground state (12 atoms, 25 k-points, spin-polarised): 10 min on 16 vCPUs (AMD EPYC).", "PBEsol+U single point (12 atoms, 120 k-points, spin-polarised): 12 s on 4 vCPUs (AMD EPYC).", "PBEsol+U single point (12 atoms, 400 k-points, spin-polarised): 11 s on 16 vCPUs (AMD EPYC).", "PBEsol+U single point with band energies, 2 runs (12 atoms, 400 k-points, spin-polarised): 11 s (bands at 45 k-points) and 13 s (bands at 169 k-points) on 16 vCPUs (AMD EPYC).", "PBEsol+U DFPT permittivity and Born charges with their ground state (12 atoms, 25 k-points, spin-polarised): 68 s on 4 vCPUs (AMD EPYC).", "PBEsol+U DFPT permittivity and Born charges with their ground state (12 atoms, 120 k-points, 320-point k-mesh for the field's response in a reduced basis, spin-polarised): 4.5 min on 16 vCPUs (AMD EPYC).", "Together these used 4.2 vCPU-hours."]}}